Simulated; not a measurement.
{"formula": "AuSb3", "space_group": "Cmmm", "property": "Bader charges", "method": {"name": "r²SCAN+rVV10, with Bader's analysis of the density", "program": "our DFT code", "known_error": "In our tests on over 100 crystals, our DFT code's and VASP's mean charges of an element differed by 0.01 e in the median, and by about 0.3 e at most, in perchlorates, where our DFT code's match a calculation with all the electrons."}, "notes": ["Sites are numbered by element in the order of the structure's list, and are given only where an element's atoms differ by 0.05 e or more.", "A Bader charge is not an oxidation state: in a salt it's usually smaller, and in an alloy it also counts how the atoms share the space.", "Our own script averages the atoms' charges, and gives any maximum of the density on a bond between two like atoms of a non-metal or metalloid to those atoms.", "Electrons between the atoms, as in an electride, count as an atom's unless the density has a maximum there.", "The values leave out spin–orbit coupling."], "caution": "The crystal's structure or ground state is in some doubt; see the notes after the results.", "structure": {"cell": {"a": 5.881, "b": 8.298, "c": 4.166}, "sites": [["Au", "2a", 0, 0, 0], ["Sb", "2b", 0.5, 0, 0], ["Sb", "4j", 0, 0.2274, 0.5]], "relaxed_in": "r²SCAN+rVV10", "starting_structure": "a calculated one from the Alexandria database"}, "values": {"mean_charges_e": {"Au": -0.58, "Sb": 0.19}, "charges_of_unlike_sites_e": {"Sb1": 0.15, "Sb2": 0.21}, "mean_basin_volumes_Å3": {"Au": 24.3, "Sb": 25.8}}, "ground_state": {"method": "r²SCAN+rVV10", "program": "our DFT code", "energy_above_hull_meV_per_atom": 51, "magnetic_order": "none"}, "notes_on_the_results": {"notes": ["The remaining notes are on the crystal's structure and ground state.", "Another structure of this formula, one from Alexandria in space group R-3m, lies 9 meV per atom below the crystal."]}, "run_times": {"this_property": ["Our DFT code, r²SCAN+rVV10 single point with Bader charges (4 atoms, 2,112 k-points): 12 s on 16 vCPUs (Intel Xeon)."]}}